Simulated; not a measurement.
{"formula": "IrAsSe", "space_group": "Pca2_1", "property": "band gap under pressure", "method": {"name": "r²SCAN, from cells of slightly less and more volume with the shape and atoms relaxed, at 0 K", "program": "dft", "known_error": "In our tests of r²SCAN on nine mostly stiff crystals without moments, the gap's dE/d ln V was on average 1.0 eV from the measured one and its dE/dP 7 meV per GPa, though a soft crystal's error per GPa can be many times that."}, "notes": ["The slopes leave out spin–orbit coupling, which can change them.", "The remaining notes are on the crystal's structure and ground state.", "The gap in r²SCAN is typically 20 to 30% too narrow, by our tests."], "caution": "Some of these results are doubtful; see the notes after them.", "values": {"gap_slope_with_pressure_meV_per_GPa": -3.9, "gap_slope_with_log_volume_eV": 0.65, "least_direct_gap_slope_with_log_volume_eV": -3.96, "hydrostatic_bulk_modulus_GPa": 166}, "structure": {"cell": {"a": 5.971, "b": 5.987, "c": 5.964}, "sites": [["Ir", "4a", 0.006, 0.2434, 0], ["As", "4a", 0.12, 0.1269, 0.3774], ["Se", "4a", 0.1161, 0.6353, 0.113]], "relaxed_in": "r²SCAN", "starting_structure": "a calculated one from the Open Quantum Materials Database"}, "ground_state": {"method": "r²SCAN", "program": "dft", "energy_above_hull_meV_per_atom": 0, "band_gap_eV": 1.43, "band_gap_with_spin_orbit_eV": 1.39, "magnetic_order": "none"}, "notes_on_the_results": {"notes": ["With 2% less and more volume (steps of 0.02 in ln V), and the shape and atoms relaxed, the pressure changes by +3.50 and −3.16 GPa, which is a bulk modulus of 166 GPa. Each 1% of volume changes a by 0.33%, b by 0.34% and c by 0.33%.", "The r²SCAN gap changes by −17 meV when squeezed and by +9 meV when stretched, so dE/d ln V is 0.65 eV and dE/dP is −3.9 meV per GPa. The two sides differ, so that slope is rough.", "The least direct gap changes by +79 meV when squeezed and by −79 meV when stretched, so its dE/d ln V is −3.96 eV and its dE/dP is 23.8 meV per GPa.", "A slope of under 1 eV in the volume is within the method's error, so even its sign is unsure."]}, "run_times": {"this_property": ["r²SCAN relaxation in a fixed cell, 6 runs (12 atoms, 200 k-points): from 10 s (2 steps) to 28 s (4 steps) on 16 vCPUs (AMD EPYC), summing to 2.0 min.", "r²SCAN single point with band energies, 3 runs (12 atoms, 54 k-points, bands at 45 k-points): 26 to 27 s each on 4 vCPUs (AMD EPYC), summing to 80 s.", "Together these used 38 vCPU-minutes."]}}